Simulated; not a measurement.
{"formula": "ScTi4N5", "space_group": "Immm", "property": "Bader charges", "method": {"name": "r²SCAN, with Bader's analysis of the density", "program": "our DFT code", "known_error": "In our tests on over 100 crystals, our DFT code's and VASP's mean charges of an element differed by 0.01 e in the median, and by about 0.3 e at most, in perchlorates, where our DFT code's match a calculation with all the electrons."}, "notes": ["A Bader charge is not an oxidation state: in a salt it's usually smaller, and in an alloy it also counts how the atoms share the space.", "Our own script averages the atoms' charges, and gives any maximum of the density on a bond between two like atoms of a non-metal or metalloid to those atoms.", "Electrons between the atoms, as in an electride, count as an atom's unless the density has a maximum there."], "values": {"mean_charges_e": {"Sc": 1.8, "Ti": 1.85, "N": -1.84}, "mean_basin_volumes_Å3": {"Sc": 8.1, "Ti": 7.8, "N": 11.7}}, "structure": {"cell": {"a": 3.025, "b": 4.285, "c": 15.128}, "sites": [["Sc", "2a", 0, 0, 0], ["Ti", "4i", 0, 0, 0.2028], ["Ti", "4i", 0, 0, 0.3975], ["N", "2d", 0.5, 0, 0.5], ["N", "4j", 0.5, 0, 0.1044], ["N", "4j", 0.5, 0, 0.3001]], "relaxed_in": "r²SCAN", "starting_structure": "a calculated one from the Alexandria database"}, "ground_state": {"method": "r²SCAN", "program": "our DFT code", "energy_above_hull_meV_per_atom": 13, "magnetic_order": "none"}, "run_times": {"this_property": ["Our DFT code, r²SCAN single point with Bader charges (10 atoms, 960 k-points): 20 s on 4 vCPUs (AMD EPYC)."]}}